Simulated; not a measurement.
{"formula": "Co12Zn2P7", "space_group": "P-6", "property": "magnetic ground state among collinear orders", "method": {"name": "r²SCAN", "program": "dft", "known_error": "On metals of V to Ni other than oxides and halides in our tests, it told rightly whether a magnet has a net moment or is an antiferromagnet in 82 of 96, made strong magnets' net moments 14% too large on average, and gave moments to 13 of 22 that have no magnetic order. Its competing phases and elements may have used any of our builds. Put on one zero, their energies agreed within 0.13 meV per atom in nine of ten, but about one magnetic run in fifty ended in another state."}, "notes": ["The moments are spins alone, and a site's is that within a sphere whose radius is about 0.4 of its atom's shortest bond.", "A label such as Co1 counts that element's sites, in the structure's order.", "Moments that are too large can reverse the polarisation's sign, as they do in iron.", "r²SCAN puts the magnetic metals Cr, Fe and Co too low in energy beside many of their compounds, so one that has been made can seem unstable, most of all where that element is among its competing phases.", "In our tests r²SCAN made most magnetic metals' net moments too large, a few by over half. A weak moment can be several times too large, and even a large one may not be real."], "caution": "Some of these results are doubtful; see the notes after them.", "values": {"magnetic_order": "ferromagnetic", "kind_of_order_is_decided_in_this_method": false, "net_moment_μB_per_formula_unit": 2.33, "magnetisation_T": 0.12, "site_moments_μB": {"Co1": 0.1, "Co2": 0.13, "Co3": 0.13, "Co4": 0.58}, "spin_polarisation_at_fermi_level_percent": -1, "list_of_orders": [{"order": "parallel spins", "energy_meV_per_magnetic_atom": 0}, {"order": "spins opposed in 2/3 of the Co4–Co4 pairs at 3.26 Å, none at 3.34 Å and 2/3 at 5.72 Å", "energy_meV_per_magnetic_atom": 2.7}, {"order": "spins opposed in none of the Co4–Co4 pairs at 3.26 Å, all at 3.34 Å and none at 5.72 Å (0.7 μB on Co)", "energy_meV_per_magnetic_atom": 5.6}, {"order": "spins opposed in 2/3 of the Co4–Co4 pairs at 3.26 Å, all at 3.34 Å and none at 5.72 Å", "energy_meV_per_magnetic_atom": 16.5}]}, "structure": {"cell": {"a": 8.967, "c": 3.339}, "sites": [["Co", "3j", 0.1164, 0.4105, 0], ["Co", "3j", 0.3951, 0.2097, 0], ["Co", "3k", 0.044, 0.782, 0.5], ["Co", "3k", 0.5345, 0.0914, 0.5], ["Zn", "1a", 0, 0, 0], ["Zn", "1d", "1/3", "2/3", 0.5], ["P", "1e", "2/3", "1/3", 0], ["P", "3j", 0.0708, 0.6272, 0], ["P", "3k", 0.2619, 0.0369, 0.5]], "relaxed_in": "r²SCAN", "starting_structure": "a guess, made by putting other elements into another crystal's structure, and relaxing or resizing it with learned potentials"}, "ground_state": {"method": "r²SCAN", "program": "dft", "energy_above_hull_meV_per_atom": 42}, "notes_on_the_results": {"notes": ["By their coarse meshes of k-points, the list's energies can be several meV off.", "The polarisation is averaged over about 0.1 eV, and is negative since it favours the minority spin.", "The magnetic order is undecided, since the lowest states are too close to rank with confidence. One of them has opposed spins and no net moment, and the values are for another.", "This is the lowest state found from nine collinear starts. The list's distances and energies, per magnetic atom, are from rougher runs with fewer k-points, on the structure relaxed from parallel spins. With the two compared states relaxed and with the full k-points, the best other state lies 2.8 meV per magnetic atom higher. The list leaves out further states, from +17.0 up. The atoms that count as magnetic here are 1/4 of the Co."]}}